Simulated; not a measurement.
{"formula": "Cd2OSe", "space_group": "I-42d", "property": "point defect", "of": {"defect": "Se on O's site"}, "method": {"name": "r²SCAN supercell at one k-point, searched from several starting structures in PBEsol, corrected for its size, and set against HSE06's band edges", "program": "VASP 6.6.1, with our DFT code for the band edges and the permittivity, and pydefect 0.10.1 for the correction", "known_error": "This sort of defect wasn't checked systematically, but donors' levels deeper than 0.1 eV were 0.4 eV from measured ones on average, and anion vacancies' 0.6 eV; formation energies were 0.5 eV off for Schottky and Frenkel pairs, nearly all in halides, and a like calculation of neutral oxygen vacancies was 0.8 eV off."}, "notes": ["Charges from +4 to −2 were calculated, in a supercell of 48 atoms whose images lie 10.4 Å apart. There, at one mean-value k-point, away from Γ, VASP relaxed 19 defect structures with PBEsol, and then, with r²SCAN, the best at each charge that the defect held. A relaxation stops, often at its first step in the second functional, once it is predicted to gain under 4 meV more in the first or 8 meV in the second, and that gain is counted. One that runs out of steps may have up to 50 meV left. The size correction (after Kumagai and Oba) uses a static permittivity of 12.2 to 12.7 by axis, from our DFT code's perturbation theory with r²SCAN. That functional gives this crystal a direct gap of only 0.29 eV, so the permittivity is a rough one, from a coarse k-mesh that avoids the points of high symmetry.", "An electron that might trap itself beside it wasn't sought. Only the nearest neighbours are listed, so longer bonds may be left out.", "The remaining notes are on the crystal's structure and ground state.", "The gap of an oxide of Zn, Cd, In or tetravalent Sn in r²SCAN is often half the real one."], "caution": "Some of these results are doubtful; see the notes after them.", "values": {"stable_charges": null, "transition_levels": null, "formation_energy_with_fermi_level_at_valence_band_top_eV": null, "formation_energy_with_fermi_level_in_mid_gap_eV": null}, "structure": {"cell": {"a": 5.609, "c": 10.962}, "sites": [["Cd", "8d", 0.1815, 0.25, 0.125], ["O", "4a", 0, 0, 0], ["Se", "4b", 0, 0, 0.5]], "relaxed_in": "r²SCAN", "starting_structure": "a calculated one from the Alexandria database"}, "ground_state": {"method": "r²SCAN", "program": "our DFT code", "energy_above_hull_meV_per_atom": 84, "magnetic_order": "none"}, "notes_on_the_results": {"notes": ["The band edges are HSE06's, by our DFT code, 0.8 eV apart. Aligned by the mean electrostatic potential, HSE06's valence-band top lies 0.36 eV below r²SCAN's, and its conduction-band bottom 0.19 eV above r²SCAN's, whose gap is 0.28 eV with the supercell's settings. Unless it is said below, a deep level stays put while those edges move, so its depth changes by that edge's shift.", "The defect's levels aren't settled, since at a charge of +4 the whole cell rearranged. Started from the same rearrangement, the perfect supercell gains nothing that matters in PBEsol, so the rearrangement is the defect's own, and reaches too far for this cell.", "The study goes on without counting those runs of the defect, so none of the numbers below is settled. That leaves no calculated state at a charge of +4, though one there may be stable. It may lie far lower, so any formation energy below may be far too high, and any charge beyond those that were calculated is a guess. As the Fermi level rises through the gap, the defect's charge goes from +1 to 0. (+1/0) lies 0.15 eV above the valence-band top and 0.68 eV below the conduction-band bottom: its hole traps itself on a pair of Se that were 4.02 Å apart, though it is at the point of spreading. That comes from the closed shell's own orbital, counted from the band edge, which avoids the self-interaction that spreads such a carrier. This level moves with that edge, so HSE06's shift is no part of its depth. In our tests a carrier that spreads this far over its neighbours came out 0.2 to 0.3 eV too deep in a cell of the usual size. This study doesn't try the perfect crystal, which may trap a hole as deeply by itself.", "At a charge of 0, it has 4 Cd at 2.58 Å, where O had 4 Cd at 2.21 Å. At a charge of +1 the defect has the trapped hole. It is shared by two Se, which close from 4.02 to 3.86 Å and hold 25% and 20% of its orbital.", "Formation energy, not settled: 0.31 eV with the Fermi level in mid-gap (0.16 eV at the valence-band top and 0.31 eV at the conduction-band bottom), under the conditions of growth that favour the defect most, with chemical potentials, counted from the elements at 0 K, of −0.37 eV for Se and −1.36 eV for O, in equilibrium with solid CdO from the Materials Project and solid CdSe from the Materials Project. These energies put the crystal 84 meV per atom above its competing phases of other formulas, so it is taken as level with them, which narrows the chemical potentials' range or fixes them.", "At a charge of +1 the defect can capture an electron from the conduction-band bottom, which frees 0.68 eV. Its luminescence isn't settled, since its levels aren't, so these numbers are only for information. The atoms then move, by 3.6 amu^½ Å in mass-weighted distance, and give 0.30 eV to phonons, so the emission peaks at 0.38 eV. Of that relaxation, 0.11 eV is the correction for the cell's size, mostly for the ions' polarisation beyond it. The motion and its forces are only those within the cell. By the forces that set off that motion, the phonons' mean energy is 25 meV, and so the Huang–Rhys factor is 12. That makes the band 0.20 eV wide at half its height in the cold, and 0.30 eV at 300 K. The two states' parabolas cross 0.12 eV up, which is the classical barrier to capture without light. Any error in HSE06's gap passes into these energies.", "At a charge of +4 and +2 at least one starting structure didn't settle, or rearranged the whole cell, and is left out.", "These further numbers aren't settled. A state at a charge of +4 isn't counted, since the whole cell rearranged. If it is counted, then by r²SCAN's own states, at +4, +2, +1 and 0, without the trapped one, the uncounted state at a charge of +4 misses being stable by 1.20 eV."]}, "run_times": {"this_property": ["Our DFT code, r²SCAN single point (8 atoms, 75 k-points): 8 s on 4 vCPUs (Intel Xeon Platinum 8375C).", "Our DFT code, HSE06 single point (8 atoms, 5×5×5 k-mesh): 34 s on 16 vCPUs (AMD EPYC).", "Our DFT code, HSE06 single point with band energies (8 atoms, 5×5×5 k-mesh, bands at 3 k-points): 47 s on 16 vCPUs (AMD EPYC).", "Our DFT code, r²SCAN single point with band energies (8 atoms, 5×5×5 k-mesh, bands at 4 k-points): 7 s on 4 vCPUs (AMD EPYC).", "Our DFT code, r²SCAN DFPT permittivity and Born charges with their ground state (8 atoms, 75 k-points): 7.1 min on 4 vCPUs (Intel Xeon 6975P-C).", "Our DFT code, r²SCAN DFPT Γ-point phonons with their ground state (8 atoms, 75 k-points): 57 min on 4 vCPUs (Intel Xeon Platinum 8375C).", "pydefect, finite-size charge corrections, 25 runs: 2 to 4 s each on 4 vCPUs, summing to 60 s.", "Its runs, timed or not, include those on the perfect crystal, and any on an element, but not those behind its hull of competing phases."]}}